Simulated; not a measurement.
{"material": "amorphous SiO₂/largely crystalline HfO₂ with an oxide layer of 50% Mg and 50% Nb", "family": "dipole layers between amorphous silica and largely crystalline hafnia", "design": {"dopant": "Nb", "codopant": "Mg", "share": 50}, "added_cations_1e14_per_cm2": {"Mg": 3.63, "Nb": 3.63}, "method": "Learned potentials made this structure. NEP89 quenched the two films, and PET-MAD relaxed them, and then, with every mass set to 25 u, melted the middle of the stack at 5000 K, held it at 3200 K for 4.5 ps, cooled it to 1400 K in 9 ps and then to 100 K, and relaxed it. r²SCAN at 500 eV (PAW, Γ point, dipole correction) then relaxed it for up to 12 steps, towards 0.12 eV/Å. Atoms tagged 0 stayed where the potentials put them, and those tagged 2 moved as one body. The undoped stacks' and crystalline oxides' values were calculated beforehand in the DFT code, with the same PAW files. A threshold shift is the vacuum step of a blank, which is the same stack with a layer of HfO₂, less this stack's.", "check_against_measurements": "This method missed its check: for six elements, differences between mean shifts were 0.32 V off, where 0.25 was allowed and predicting no change gives 0.44. That supports a large change's direction, and not its size. The other quantities are unchecked. No measured shift was compared for Nb.", "limits": "There is no silicon channel, gate metal or fixed charge, and the layer was put at the interface by hand. The potentials have no explicit long-range electrostatics. PET-MAD's energies favour large dipoles more than r²SCAN's do, so it probably exaggerates differences between layers. The slab's free faces can set its gap. The melt's height is fixed by an assumed volume for each oxide, which the added thickness mostly repeats.", "note": "This is one small glass. Its step scatters from glass to glass by 0.6 to 1.2 V, depending on the layer, so only the mean of many is a prediction. A state's shares are as the DFT code divides it among the atoms, and another division would give other shares.", "zero_of_the_shifts": "The blank only adds HfO₂ to HfO₂, which should shift nothing, yet its vacuum step lies 0.26 ± 0.05 V from that of the stack with no layer, for an unknown cause. So the zero of these shifts is unsure by about that much, and those from the blank were mostly more negative than the measured ones. This layer's mean shift is negative from the blank and positive from the stack with no layer, so the calculation doesn't show which way it moves a threshold.", "threshold_shift_of_all_cells_V": {"mean": -0.062, "standard_error": 0.082, "cells": 128, "mean_from_the_stack_with_no_layer": 0.203}, "r2SCAN": {"vacuum_step_hafnia_less_silica_eV": -1.064, "slab_gap_eV": 3.428, "highest_filled_state_shares": {"O": 0.95, "Si": 0.0, "Hf": 0.04, "Mg": 0.0, "Nb": 0.0}, "lowest_empty_state_shares": {"O": 0.32, "Si": 0.02, "Hf": 0.03, "Mg": 0.01, "Nb": 0.63}, "threshold_shift_V": -0.554, "largest_force_left_eV_per_angstrom": 0.058, "dopants": {"Mg": {"effective_coordination_number": 4.78, "oxygen_bond_angstrom": 2.075, "share_of_its_oxygens_on_Si": 0.13, "share_of_its_oxygens_on_Hf": 0.67}, "Nb": {"effective_coordination_number": 4.46, "oxygen_bond_angstrom": 1.908, "share_of_its_oxygens_on_Si": 0.12, "share_of_its_oxygens_on_Hf": 0.59}}, "Si_O_Si_bridges": 42, "oxygens_on_one_Si": 12, "O_O_bonds": 0}, "structure_from_the_learned_potentials": {"cell_angstrom": [10.5, 10.5, 29.0], "elements": "O O O O Si O Si O O O O O Si O O Si Si Si O Si Si O O O Si O Si O O Si O O O Si O O O O O Si Si O O Si O O O O O Si Si O O O O O O Si Si O Si O O O Si Si O O Si O O Si O O Hf Hf O O O O O O O O O Hf Hf O Hf O Hf Hf Hf Hf O O Hf O Hf O O O O O O O O Hf Hf O Hf Hf Hf O O O Hf O O O O O O Hf O Hf O O O O O O Hf Hf O O O Hf O O O O Hf Hf Mg O Mg O O Mg O Nb O O O O O Nb Nb O O O Mg O O Nb", "tags": "1011000011011110101110010000111011011111000100010111010000001110010100101121121211222112121112222122121112122222112222212112111112122121111222121111111111111111111111", "positions_angstrom": [[2.686, 6.306, 10.739], [8.443, 6.073, 7.847], [3.818, 10.312, 15.725], [5.692, 9.951, 11.926], [9.724, 2.888, 8.328], [2.887, 0.908, 8.033], [4.263, 3.494, 7.0], [10.034, 6.24, 5.837], [0.704, 9.329, 10.164], [9.839, 1.969, 15.09], [4.219, 4.968, 6.334], [9.704, 6.605, 10.302], [3.562, 1.753, 9.281], [9.365, 0.389, 11.582], [0.708, 6.026, 12.386], [7.697, 0.242, 5.858], [2.456, 1.202, 12.24], [8.454, 5.959, 6.214], [7.087, 1.598, 11.114], [2.255, 6.4, 12.298], [5.678, 0.075, 19.593], [3.634, 6.554, 8.195], [2.22, 6.694, 6.031], [3.571, 0.333, 13.155], [1.938, 1.7, 6.946], [7.77, 4.581, 5.623], [6.352, 8.117, 6.118], [4.83, 7.526, 5.973], [6.739, 7.346, 11.126], [6.082, 0.446, 10.681], [7.665, 5.032, 10.081], [3.028, 2.708, 6.244], [8.912, 8.807, 8.98], [8.982, 5.56, 9.288], [8.655, 2.882, 7.141], [9.222, 1.981, 9.576], [4.557, 0.045, 18.238], [5.075, 7.769, 13.042], [2.681, 1.641, 10.674], [8.707, 1.819, 11.109], [7.491, 9.409, 8.501], [9.236, 10.458, 5.414], [0.541, 7.594, 7.932], [0.042, 9.779, 11.595], [6.641, 9.567, 5.386], [3.904, 3.24, 8.593], [10.012, 4.357, 8.963], [6.749, 9.807, 9.807], [6.643, 8.289, 7.7], [3.936, 6.695, 9.772], [6.446, 5.74, 10.874], [2.398, 7.903, 12.965], [7.672, 0.173, 7.492], [3.174, 5.405, 13.252], [0.144, 10.117, 7.699], [0.609, 8.67, 5.531], [5.844, 3.1, 6.83], [0.024, 8.908, 8.78], [0.727, 7.261, 6.331], [7.322, 1.73, 5.306], [9.838, 6.777, 11.931], [5.128, 5.632, 9.961], [9.996, 8.393, 12.252], [1.306, 0.767, 5.774], [0.179, 10.134, 6.069], [5.518, 8.335, 11.599], [0.671, 2.4, 7.747], [8.681, 6.012, 12.723], [3.73, 6.478, 6.598], [7.495, 7.1, 5.572], [4.933, 1.088, 9.783], [7.357, 3.101, 6.212], [6.196, 5.078, 17.95], [5.178, 1.615, 20.079], [7.419, 7.117, 23.266], [0.882, 3.651, 19.515], [8.711, 4.214, 15.009], [8.567, 1.867, 23.694], [5.979, 8.151, 17.42], [8.893, 3.619, 21.881], [10.315, 1.904, 20.124], [10.032, 10.086, 19.29], [3.317, 5.364, 23.692], [0.92, 3.614, 21.688], [0.88, 8.867, 23.647], [1.389, 0.24, 19.618], [5.689, 4.004, 16.364], [8.568, 8.865, 23.694], [5.909, 3.548, 19.479], [6.168, 3.619, 21.682], [2.751, 3.588, 14.716], [3.389, 1.541, 17.278], [2.154, 7.075, 19.77], [7.42, 3.617, 23.268], [3.323, 8.871, 23.69], [6.127, 8.869, 23.635], [4.759, 8.869, 22.161], [2.314, 9.065, 20.032], [10.011, 8.868, 22.172], [3.322, 1.868, 23.69], [6.138, 4.941, 12.24], [3.639, 3.617, 21.873], [1.278, 0.051, 12.348], [7.771, 6.783, 19.403], [3.73, 7.302, 18.497], [3.643, 7.118, 21.881], [10.262, 2.811, 17.781], [4.758, 1.869, 22.161], [7.422, 0.116, 23.267], [0.878, 1.869, 23.649], [10.01, 1.868, 22.173], [2.172, 3.616, 23.271], [5.828, 6.974, 19.263], [7.142, 0.09, 18.846], [8.892, 7.12, 21.876], [6.122, 5.368, 23.638], [2.172, 7.117, 23.272], [6.169, 7.116, 21.679], [0.921, 7.12, 21.687], [5.328, 8.979, 20.038], [3.642, 0.12, 21.874], [3.683, 7.825, 15.382], [2.206, 5.077, 19.511], [2.177, 0.117, 23.273], [6.843, 10.477, 15.437], [4.688, 6.28, 14.317], [7.263, 2.551, 16.709], [2.278, 2.047, 19.008], [4.418, 2.438, 15.407], [0.875, 5.372, 23.639], [1.217, 9.667, 14.997], [8.565, 5.37, 23.691], [4.756, 5.367, 22.163], [4.17, 8.775, 17.208], [6.126, 1.87, 23.634], [5.02, 5.346, 20.129], [10.054, 5.241, 19.951], [8.87, 1.348, 18.719], [6.302, 5.212, 14.796], [8.895, 0.117, 21.881], [0.921, 0.116, 21.692], [6.17, 0.117, 21.681], [7.788, 4.299, 13.232], [10.006, 5.371, 22.167], [0.579, 0.804, 16.077], [4.685, 2.96, 17.906], [7.534, 9.402, 17.116], [6.943, 2.284, 13.977], [4.41, 8.148, 10.39], [10.474, 9.131, 17.623], [2.271, 2.548, 13.084], [7.932, 1.518, 15.364], [1.666, 10.384, 17.562], [9.15, 0.293, 16.889], [1.062, 4.624, 15.16], [8.917, 3.079, 12.077], [8.934, 7.988, 17.313], [2.775, 9.287, 14.248], [10.18, 3.772, 16.004], [9.611, 5.216, 17.195], [0.596, 7.442, 18.599], [7.691, 2.809, 19.365], [5.176, 0.827, 14.464], [3.933, 4.964, 15.739], [1.894, 2.325, 16.082], [9.358, 6.512, 18.457]]}, "structure_after_r2SCAN": {"cell_angstrom": [10.5, 10.5, 29.0], "elements": "O O O O Si O Si O O O O O Si O O Si Si Si O Si Si O O O Si O Si O O Si O O O Si O O O O O Si Si O O Si O O O O O Si Si O O O O O O Si Si O Si O O O Si Si O O Si O O Si O O Hf Hf O O O O O O O O O Hf Hf O Hf O Hf Hf Hf Hf O O Hf O Hf O O O O O O O O Hf Hf O Hf Hf Hf O O O Hf O O O O O O Hf O Hf O O O O O O Hf Hf O O O Hf O O O O Hf Hf Mg O Mg O O Mg O Nb O O O O O Nb Nb O O O Mg O O Nb", "tags": "1011000011011110101110010000111011011111000100010111010000001110010100101121121211222112121112222122121112122222112222212112111112122121111222121111111111111111111111", "positions_angstrom": [[2.725, 6.214, 10.652], [8.443, 6.073, 7.847], [4.052, 10.097, 15.535], [5.752, 10.036, 11.926], [9.724, 2.888, 8.328], [2.887, 0.908, 8.033], [4.263, 3.494, 7.0], [10.034, 6.24, 5.837], [0.702, 9.325, 10.16], [10.05, 1.756, 14.877], [4.219, 4.968, 6.334], [9.765, 6.624, 10.272], [3.552, 1.754, 9.27], [9.258, 0.303, 11.534], [0.758, 5.945, 12.334], [7.697, 0.242, 5.858], [2.447, 1.128, 12.185], [8.454, 5.959, 6.214], [7.098, 1.673, 11.03], [2.317, 6.289, 12.217], [5.879, -0.161, 19.349], [3.634, 6.554, 8.195], [2.22, 6.694, 6.031], [3.548, 0.19, 13.019], [1.938, 1.7, 6.946], [7.77, 4.581, 5.623], [6.352, 8.117, 6.118], [4.83, 7.526, 5.973], [6.787, 7.461, 11.121], [6.1, 0.503, 10.642], [7.712, 5.084, 10.16], [3.028, 2.708, 6.244], [8.908, 8.809, 8.981], [9.008, 5.578, 9.29], [8.655, 2.882, 7.141], [9.26, 1.933, 9.541], [4.754, -0.18, 18.018], [5.106, 7.871, 13.049], [2.654, 1.579, 10.62], [8.729, 1.787, 11.064], [7.491, 9.409, 8.501], [9.236, 10.458, 5.414], [0.541, 7.594, 7.932], [0.01, 9.768, 11.579], [6.641, 9.567, 5.386], [3.904, 3.24, 8.593], [10.012, 4.357, 8.963], [6.725, 9.828, 9.787], [6.643, 8.289, 7.7], [3.972, 6.712, 9.756], [6.496, 5.863, 10.888], [2.466, 7.812, 12.784], [7.672, 0.173, 7.492], [3.289, 5.322, 13.129], [0.144, 10.117, 7.699], [0.609, 8.67, 5.531], [5.844, 3.1, 6.83], [0.024, 8.908, 8.78], [0.727, 7.261, 6.331], [7.322, 1.73, 5.306], [9.918, 6.761, 11.906], [5.221, 5.709, 9.928], [10.042, 8.367, 12.256], [1.306, 0.767, 5.774], [0.179, 10.134, 6.069], [5.538, 8.416, 11.592], [0.671, 2.4, 7.747], [8.728, 6.024, 12.675], [3.73, 6.478, 6.598], [7.495, 7.1, 5.572], [4.939, 1.117, 9.755], [7.357, 3.101, 6.212], [6.429, 4.815, 17.751], [5.389, 1.369, 19.859], [7.627, 6.874, 23.047], [1.084, 3.415, 19.322], [8.989, 3.996, 14.77], [8.775, 1.624, 23.475], [6.174, 7.929, 17.19], [9.101, 3.376, 21.662], [10.509, 1.648, 19.904], [10.242, 9.829, 19.041], [3.525, 5.12, 23.473], [1.127, 3.371, 21.47], [1.088, 8.624, 23.428], [1.579, 0.003, 19.402], [5.932, 3.752, 16.167], [8.776, 8.622, 23.476], [6.118, 3.306, 19.277], [6.376, 3.376, 21.463], [2.937, 3.466, 14.617], [3.577, 1.317, 17.088], [2.331, 6.827, 19.55], [7.628, 3.374, 23.049], [3.531, 8.628, 23.472], [6.335, 8.626, 23.417], [4.967, 8.626, 21.942], [2.506, 8.817, 19.8], [10.219, 8.625, 21.953], [3.53, 1.625, 23.471], [6.12, 5.159, 12.31], [3.846, 3.374, 21.654], [1.165, 0.129, 12.317], [7.977, 6.592, 19.18], [3.939, 7.053, 18.31], [3.851, 6.875, 21.662], [10.464, 2.57, 17.579], [4.966, 1.626, 21.942], [7.63, -0.127, 23.049], [1.086, 1.626, 23.43], [10.218, 1.625, 21.954], [2.38, 3.373, 23.052], [6.026, 6.736, 19.053], [7.341, -0.15, 18.599], [9.1, 6.877, 21.657], [6.33, 5.125, 23.419], [2.38, 6.874, 23.053], [6.377, 6.873, 21.461], [1.129, 6.877, 21.468], [5.531, 8.752, 19.809], [3.85, -0.123, 21.655], [3.821, 7.58, 15.228], [2.416, 4.828, 19.295], [2.385, -0.126, 23.054], [7.065, 10.318, 15.159], [4.965, 6.086, 14.072], [7.55, 2.328, 16.548], [2.484, 1.82, 18.823], [4.563, 2.232, 15.232], [1.083, 5.129, 23.421], [1.398, 9.41, 14.885], [8.773, 5.127, 23.472], [4.964, 5.124, 21.944], [4.358, 8.524, 17.019], [6.334, 1.627, 23.416], [5.237, 5.109, 19.913], [10.265, 5.018, 19.728], [9.058, 1.107, 18.485], [6.605, 5.097, 14.732], [9.103, -0.126, 21.663], [1.129, -0.127, 21.473], [6.378, -0.126, 21.462], [7.902, 4.288, 13.181], [10.214, 5.128, 21.948], [0.771, 0.586, 15.871], [4.906, 2.725, 17.693], [7.745, 9.176, 16.843], [7.021, 2.241, 13.873], [4.413, 8.17, 10.405], [10.695, 8.888, 17.36], [2.374, 2.502, 12.992], [8.136, 1.357, 15.114], [1.897, 10.188, 17.351], [9.347, 0.069, 16.648], [1.304, 4.524, 15.15], [9.003, 3.04, 12.009], [9.141, 7.747, 17.062], [2.969, 9.064, 14.134], [10.426, 3.539, 15.847], [9.723, 4.94, 17.004], [0.799, 7.187, 18.344], [7.896, 2.556, 19.176], [5.333, 0.649, 14.238], [4.243, 4.791, 15.499], [2.046, 2.161, 15.921], [9.542, 6.288, 18.222]]}, "run_times": ["melt and quench of 2 cells with the learned potential PET-MAD, 64 runs (166 atoms): 3,460 to 5,289 s each on 4 vCPUs (AMD EPYC).", "r²SCAN relaxation, 128 runs (166 atoms): 103 to 1,461 s each on 16 vCPUs (AMD EPYC, Intel Xeon).", "HSE06 single point, 4 runs (166 atoms): 423 to 511 s each on 16 vCPUs (AMD EPYC)."]}